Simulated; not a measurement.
{"conductor": "Mo (bcc)", "boundary": "Σ9 (221)[1-10] symmetric tilt boundary", "disorientation_deg": 38.9, "guest": "Ti", "series": ["The resistance that guests add to the Σ9 (221)[1-10] symmetric tilt boundary of Mo (bcc)", "The resistance that Ti adds to conductors' grain boundaries"], "method": "Landauer transmission at zero bias between two semi-infinite perfect crystals, from plane-wave PAW DFT in our DFT code, in r²SCAN, PBEsol and LAK (the meta-GGA of Lebeda, Aschebrock and Kümmel), all on one structure. The junction's potential comes from a slab of 94 atoms, with about 15 Å or more of each crystal, k-points that span 38 Å or more, a Gaussian smearing of 0.1 eV and no search for lower electronic states. Each crystal's potential comes from a bulk run of its own. The plane waves fade out smoothly around 450 eV in r²SCAN, 330 eV in PBEsol and 570 eV in LAK. The conductance per area, G, is averaged over the electrons' energies at 300 K, with the atoms at rest, and is summed over 969 inequivalent k-points in r²SCAN, which the program refined. With G₁ and G₂ the perfect crystals' ballistic conductances, the specific resistance is 1/G − (1/G₁ + 1/G₂)/2, a formula that takes the arriving electrons' directions to be randomised. 1 fΩ m² is 10⁻¹⁵ Ω m². Those sizes and methods are of the cell with 3.36 guests per nm². The clean boundary has the same cutoffs, in its own repeat.", "structure_found_by": "The clean boundary is flat, ordered and at 0 K. 2,427 trials on interatomic potentials, ranked by the learned potential PET-MAD, proposed its forms. r²SCAN relaxed the best in a periodic bicrystal, whose boundaries are about 13 Å apart, and this is the lowest that ended soundly, or the simplest that ties with it. It was then set between two perfect crystals at r²SCAN's lattice, which were held at the offset of that bicrystal's grains, and r²SCAN relaxed the 20 Å between them again, in a slab with about 7 Å or more of each. At 1.12 guests per nm², a learned potential proposed the guest's sites, r²SCAN relaxed 7 of them, and the lowest sound one was taken. Each denser cell starts from that site in a smaller repeat, with no new search, so it needn't be the lowest form at its coverage, and whether it would form wasn't calculated. Every cell was relaxed as a bicrystal with guests at one of its two boundaries, whose grains could part and slide, and then between perfect crystals as the clean one was. The guests are an ordered array, and not a random one. The dilute guest had no moment over 0.1 μB, so no cell has spin.", "tests": "On 15 ordered grain boundaries in 11 conductors, 25 Å of each crystal in the slab changed the resistance by at most 0.5%. Relaxing a region about 10 Å thicker around each of those boundaries changed its resistance by at most 2%. As a second code, SIESTA with TBtrans repeated 200 of our smaller ordered boundaries in PBEsol, on the same structures and by the same formula. Of those, 95 had a guest, and 183 were drawn at random. It gave no result on 2 more. Our DFT code's whole resistance differed from SIESTA's by a median 1.3%, and by at most 20%. In seven null tests, in which the guest was the host's own atom in a shaken supercell, the resistance came within 1.5% of the clean boundary's, and our margin for a real change is twice that. Without the refined run, what the guests add in the main method moved by a median 0.2% of the clean boundary's resistance, and by at most 3%, in 51 cells of 19 cases. A null test at copper's coherent twin was then 3.6% off, so without that run the margin is 7% at a boundary that reflects under a tenth.", "lab_check": "We found no usable measurement of what a known amount of an impurity adds to a boundary's resistance. On elemental metals' clean boundaries this method missed its lab check, as in earlier studies, since real polycrystals resisted up to several times as much.", "the_dilute_site": {"about": "In r²SCAN, PBEsol and RPBE, on r²SCAN's structures, scaled to each method's lattice, at a fixed length and at 0 K. A negative energy favours the boundary over the guest's lowest site in the bulk. In 20 tests, twice the area moved such an energy by about 0.04 eV on average (3 to 6% of the mean size), and by 0.2 eV at most. The lab check above isn't of these energies.", "sort": "in place of Mo", "distance_from_the_boundary's_plane_A": 0.68, "segregation_energy_eV": {"r²SCAN": -0.29, "PBEsol": -0.21, "RPBE": -0.27}}, "by_coverage": [{"guests_per_nm2": 1.12, "guests'_spacing_along_their_rows_and_between_those_A": [9.5, 9.4], "doubts": ["Some of these results are doubtful; see the notes after them."], "results": {"r²SCAN": {"specific_resistance_fOhm_m2": 0.814, "conductance_per_fOhm_m2": 0.606, "perfect_crystal's_ballistic_conductance_per_fOhm_m2": 1.2, "percent_of_channels_reflected": 49.3, "program's_estimate_of_the_k_sum's_error_in_the_conductance_percent": 0.9}, "PBEsol": {"specific_resistance_fOhm_m2": 0.782, "conductance_per_fOhm_m2": 0.629, "perfect_crystal's_ballistic_conductance_per_fOhm_m2": 1.24, "percent_of_channels_reflected": 49.2, "program's_estimate_of_the_k_sum's_error_in_the_conductance_percent": 0.8}, "LAK": {"specific_resistance_fOhm_m2": 0.852, "conductance_per_fOhm_m2": 0.5811, "perfect_crystal's_ballistic_conductance_per_fOhm_m2": 1.15, "percent_of_channels_reflected": 49.5, "program's_estimate_of_the_k_sum's_error_in_the_conductance_percent": 0.8}}, "clean_boundary's_specific_resistance_fOhm_m2": {"r²SCAN": 0.894, "PBEsol": 0.846, "LAK": 0.944}, "added_resistance_fOhm_m2": {"r²SCAN": -0.079, "PBEsol": -0.064, "LAK": -0.092}, "added_as_percent_of_the_clean": {"r²SCAN": -9, "PBEsol": -8, "LAK": -10}, "agreement": "All 3 methods with a value have it lower the resistance, by 8% to 10%.", "in_r²SCAN": {"guest's_neighbours_within_1.25_times_its_shortest_bonds_A": {"Mo": [2.73, 2.73, 2.89, 2.89, 2.95, 2.95, 3.02, 3.09, 3.21, 3.26, 3.31, 3.4]}, "widening_over_the_clean_boundary_A": 0.0, "grains'_slide_from_the_start_A": 0.03, "largest_change_in_a_distance_under_3.5_A_from_the_start_A": 0.02, "guest's_Bader_charge_e": 1.27}, "notes_on_the_results": {"doubts": ["In r²SCAN and PBEsol and LAK this cell or the clean one lacks the second, refined self-consistent run, so their difference is less sure.", "In the transmission's longer slab r²SCAN leaves a force of 0.11 eV/Å on a relaxed atom."]}}, {"guests_per_nm2": 3.36, "guests'_spacing_along_their_rows_and_between_those_A": [4.5, 6.7], "doubts": ["Some of these results are doubtful; see the notes after them."], "results": {"r²SCAN": {"specific_resistance_fOhm_m2": 0.816, "conductance_per_fOhm_m2": 0.6059, "perfect_crystal's_ballistic_conductance_per_fOhm_m2": 1.2, "percent_of_channels_reflected": 49.5, "program's_estimate_of_the_k_sum's_error_in_the_conductance_percent": 0.8}, "PBEsol": {"specific_resistance_fOhm_m2": 0.789, "conductance_per_fOhm_m2": 0.6262, "perfect_crystal's_ballistic_conductance_per_fOhm_m2": 1.24, "percent_of_channels_reflected": 49.4, "program's_estimate_of_the_k_sum's_error_in_the_conductance_percent": 0.8}, "LAK": {"specific_resistance_fOhm_m2": 0.854, "conductance_per_fOhm_m2": 0.5801, "perfect_crystal's_ballistic_conductance_per_fOhm_m2": 1.15, "percent_of_channels_reflected": 49.6, "program's_estimate_of_the_k_sum's_error_in_the_conductance_percent": 0.7}}, "clean_boundary's_specific_resistance_fOhm_m2": {"r²SCAN": 0.894, "PBEsol": 0.846, "LAK": 0.944}, "added_resistance_fOhm_m2": {"r²SCAN": -0.077, "PBEsol": -0.057, "LAK": -0.09}, "added_as_percent_of_the_clean": {"r²SCAN": -9, "PBEsol": -7, "LAK": -10}, "agreement": "All 3 methods with a value have it lower the resistance, by 7% to 10%.", "in_r²SCAN": {"guest's_neighbours_within_1.25_times_its_shortest_bonds_A": {"Mo": [2.71, 2.71, 2.91, 2.91, 2.92, 2.92, 2.99, 3.23, 3.25, 3.29, 3.31, 3.33, 3.35]}, "widening_over_the_clean_boundary_A": 0.0, "grains'_slide_from_the_start_A": 0.24, "largest_change_in_a_distance_under_3.5_A_from_the_start_A": 0.23, "guest's_Bader_charge_e": 1.26}, "notes_on_the_results": {"doubts": ["In r²SCAN and PBEsol and LAK this cell or the clean one lacks the second, refined self-consistent run, so their difference is less sure.", "In the transmission's longer slab r²SCAN leaves a force of 0.10 eV/Å on a relaxed atom."]}}], "the_boundary": {"about": "In r²SCAN, for the clean boundary in the periodic bicrystal. A bond joins atoms within 3.8 Å. An atom is disturbed if its neighbours lie, as a root mean square, over a tenth of the shortest bond from their places in either grain.", "lattice_constants_A": [3.151, 3.151, 3.151], "energy_J_m2": 2.258, "excess_volume_A3_per_A2": 0.25, "repeat's_area_A2": 29.8, "the_boundary's_plane_is": "no mirror or glide plane", "disturbed_atoms_per_nm2": 33.6, "net_bonds_missing_per_nm2": 13.4, "shortest_distances_A": {"bicrystal": {"Mo–Mo": 2.41}, "bulk": {"Mo–Mo": 2.73}}}, "structure_at_3.36_guests_per_nm2": {"guest's_place_among_the_atoms_between_counted_from_0": 18, "repeat_in_the_plane_A": [[4.4559, 0.0, 0.0], [2.2279, 6.6838, 0.0]], "lower_crystal": {"fills_the_heights_below_A": 3.035, "vectors_A": [[-4.4559, 0.0, 0.0], [-2.2279, -6.6838, 0.0], [-2.2279, -1.4853, 0.5251]], "atoms_A": [["Mo", 2.228, 1.357, 6.448]]}, "atoms_between_A": [["Mo", 4.456, 3.582, 3.301], ["Mo", 2.228, 2.101, 3.825], ["Mo", 4.456, 0.616, 4.345], ["Mo", 4.456, 5.821, 4.865], ["Mo", 2.228, 4.333, 5.402], ["Mo", 4.456, 2.846, 5.92], ["Mo", 2.228, 1.359, 6.443], ["Mo", 2.228, 6.556, 6.968], ["Mo", 4.456, 5.069, 7.5], ["Mo", 2.228, 3.58, 8.02], ["Mo", 4.456, 2.101, 8.552], ["Mo", 2.228, 0.611, 9.066], ["Mo", 2.228, 5.797, 9.586], ["Mo", 4.456, 4.33, 10.132], ["Mo", 2.228, 2.854, 10.699], ["Mo", 4.456, 1.407, 11.068], ["Mo", 4.456, 6.478, 11.685], ["Mo", 2.228, 5.028, 12.118], ["Ti", 4.456, 3.659, 13.411], ["Mo", 2.228, 2.111, 13.401], ["Mo", 4.455, 0.67, 13.401], ["Mo", 2.228, 5.027, 14.684], ["Mo", 4.455, 6.483, 15.109], ["Mo", 4.456, 1.408, 15.73], ["Mo", 2.228, 2.855, 16.102], ["Mo", 4.455, 4.33, 16.672], ["Mo", 2.227, 5.799, 17.211], ["Mo", 2.228, 0.611, 17.738], ["Mo", 4.455, 2.102, 18.25], ["Mo", 2.228, 3.58, 18.787], ["Mo", 4.455, 5.073, 19.297], ["Mo", 2.228, 6.558, 19.833], ["Mo", 2.228, 1.361, 20.355], ["Mo", 4.455, 2.843, 20.884], ["Mo", 2.228, 4.33, 21.392], ["Mo", 4.455, 5.81, 21.93]], "upper_crystal": {"fills_the_heights_above_A": 22.189, "vectors_A": [[4.4559, 0.0, 0.0], [2.2279, 6.6838, 0.0], [2.2279, 1.4853, 0.5251]], "atoms_A": [["Mo", 4.455, 5.069, 19.301]]}}, "run_times": ["r²SCAN relaxation between two leads, in our DFT code (63 atoms): 13 s on one H200.", "r²SCAN relaxation of a bicrystal and its third vector, in our DFT code, 2 runs (144 atoms): 137 to 220 s each on 32 vCPUs (AMD EPYC 9755, Intel Xeon).", "r²SCAN relaxation between two leads, in our DFT code, 2 runs (62 to 189 atoms): 100 to 1,233 s each on 32 vCPUs (AMD EPYC 9755, Intel Xeon).", "r²SCAN transmission in our DFT code, 2 runs (94 to 285 atoms): 1,950 to 21,942 s each on 32 vCPUs (AMD EPYC, Intel Xeon).", "PBEsol transmission in our DFT code, 3 runs (94 to 285 atoms): 1,075 to 16,879 s each on 32 vCPUs (AMD EPYC, Intel Xeon).", "LAK transmission in our DFT code, in which at least one calculation stopped for want of memory: 1,137 s on 32 vCPUs (AMD EPYC 9755).", "LAK transmission in our DFT code, 2 runs (95 to 285 atoms): 82 to 755 s each on one H100.", "r²SCAN transmission in our DFT code (95 atoms): 70 s on one H100.", "r²SCAN relaxation of a bicrystal and its third vector, in our DFT code, 2 runs (48 atoms): 133 to 240 s each on 16 vCPUs (AMD EPYC 9755, Intel Xeon).", "LAK transmission in our DFT code (94 atoms): 1,930 s on 32 vCPUs (Intel Xeon)."]}